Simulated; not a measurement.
{"material": "amorphous Al₃₂La₃₁Si₂₅Zr₁₂ oxide", "nominal_atomic_percent": {"Al": 11.92, "La": 11.55, "O": 62.76, "Si": 9.31, "Zr": 4.47}, "how_its_cells_were_made": "The learned potential PET-MAD-S 1.6 cooled 6 melts of about 102 atoms (starting temperature 3800 to 4300 K) at 84 to 94 K/ps, with its pressure corrected to DFT's, to 45% of their starting temperature, and then to 300 K in a few ps. VASP, in r²SCAN+rVV10 without spin, then relaxed each glass's atoms and volume at 0 K. Springs kept the hot anions from pairing. So fast a quench leaves more disorder than a real glass has, and the composition may really crystallise or unmix.", "cell": "Number 6 of 6. One cell's values scatter about the glass's.", "atoms_in_the_cell": {"Al": 12, "La": 12, "O": 64, "Si": 10, "Zr": 4}, "structure": {"method": "A learned potential's quench, last relaxed in r²SCAN+rVV10 by our DFT code.", "cubic_cell_side_angstrom": 11.072, "positions_angstrom": {"Al": [[6.41, 4.76, 0.6], [8.0, 0.6, 0.92], [0.87, 2.6, 2.1], [3.35, 4.47, 1.48], [8.91, 5.84, 2.53], [10.56, 9.81, 8.11], [1.16, 6.29, 9.43], [2.12, 10.58, 2.56], [2.53, 8.67, 8.27], [9.5, 11.02, 5.56], [1.27, 9.34, 10.73], [1.79, 3.45, 10.16]], "La": [[0.31, 2.15, 7.28], [3.28, 10.77, 5.66], [3.86, 2.89, 7.53], [3.74, 6.53, 5.47], [7.52, 8.23, 10.0], [8.68, 2.5, 3.47], [5.2, 1.82, 2.87], [7.42, 1.27, 8.71], [4.74, 10.6, 10.44], [1.72, 7.18, 2.24], [9.59, 3.95, 10.86], [7.17, 8.08, 5.02]], "O": [[0.16, 6.51, 8.06], [5.16, 1.64, 9.3], [0.97, 3.52, 3.7], [10.99, 8.44, 3.11], [6.45, 3.52, 3.97], [7.52, 4.09, 6.22], [1.58, 1.07, 2.29], [2.07, 4.41, 5.69], [5.81, 1.5, 6.74], [3.91, 9.82, 7.87], [0.96, 9.32, 8.85], [4.87, 4.45, 6.08], [4.98, 3.93, 1.27], [9.2, 9.58, 4.62], [6.0, 6.31, 10.92], [9.6, 4.93, 3.85], [2.15, 8.51, 6.46], [10.1, 7.13, 5.87], [9.22, 6.39, 10.23], [10.37, 6.17, 1.51], [3.12, 6.03, 0.72], [3.95, 10.48, 2.81], [3.36, 2.28, 4.54], [1.3, 6.75, 4.54], [4.55, 1.49, 0.6], [5.75, 10.08, 6.01], [10.28, 2.9, 1.69], [3.65, 3.53, 10.07], [10.05, 1.53, 5.16], [6.46, 3.45, 10.42], [8.81, 3.33, 8.45], [0.6, 7.54, 10.76], [9.02, 11.06, 2.18], [9.37, 8.47, 8.13], [1.64, 10.03, 4.19], [2.75, 6.9, 8.91], [0.72, 4.87, 10.29], [4.75, 8.62, 1.01], [3.22, 4.69, 3.27], [5.31, 8.18, 9.16], [7.2, 1.9, 1.72], [6.86, 0.78, 4.32], [0.14, 10.67, 10.97], [6.22, 6.05, 4.73], [2.0, 3.44, 1.0], [1.78, 3.47, 8.35], [10.2, 4.26, 6.53], [2.32, 1.17, 6.97], [7.93, 4.85, 1.46], [2.96, 9.05, 10.15], [10.85, 10.21, 6.45], [8.08, 0.21, 6.58], [9.37, 8.52, 0.57], [3.81, 7.9, 3.44], [0.4, 2.14, 10.09], [8.57, 5.99, 7.65], [6.6, 9.99, 8.42], [6.22, 9.12, 3.21], [5.36, 7.79, 6.7], [1.83, 9.32, 1.38], [10.1, 0.34, 8.71], [8.29, 7.39, 3.01], [9.07, 1.36, 10.74], [7.09, 10.56, 10.98]], "Si": [[2.51, 3.62, 4.32], [5.41, 9.14, 7.64], [10.15, 7.13, 0.22], [10.54, 0.83, 10.25], [6.61, 0.42, 5.85], [4.74, 8.99, 2.63], [8.72, 4.4, 7.24], [6.26, 4.51, 5.22], [4.97, 2.7, 10.63], [9.84, 7.01, 7.49]], "Zr": [[4.21, 7.24, 10.58], [0.46, 8.67, 5.1], [9.24, 9.16, 2.59], [0.09, 5.18, 5.02]]}}, "density": {"method": "The volume that VASP's r²SCAN+rVV10 gave after the learned potential's quench.", "known_error": "It was 4% from the measured density (root mean square) in 45 oxide glasses and dense films.", "g_per_cm3": 4.48}, "thermal_conductivity": {"method": "Calculated by the harmonic theory of Allen and Feldman, in r²SCAN+rVV10 without spin, by our plane-wave PAW DFT code. That relaxed the cell's atoms again at its volume, to 0.003 eV/Å, and found its force constants by perturbation theory, at 500 eV and Γ. They were interpolated to 4×4×4 wavevectors, with the long-ranged forces of the Born charges. A mode's diffusivity sums its couplings to the others by the heat flux, and we gave that sum's delta function a Gaussian's standard deviation of 1.2 meV, which is four spacings of the lower half of the modes. The modes have Bose–Einstein statistics, and the structure is frozen at every temperature. Anharmonicity, the long free paths of sound waves, any electrons' heat and a film's interfaces are left out.", "known_error": "It usually reads low, and it failed its check on films. For about 55 bulk oxide glasses at room temperature, it gave a median 0.8 of the measured value, and 0.65 to 1.1 for eight in ten. About a quarter of those were measured as diffusivities, which we multiplied by our own heat capacities. For 19 oxide and nitride films the median was 0.8 too, but that range was 0.5 to 1.6, and it predicted the changes between one laboratory's films no better than assuming none. In–Zn and In–Ga–Zn oxides read 0.45 to 0.75, and no oxide of Hf or Zr could be checked. Other temperatures are nearly unchecked, and the cold values can be much lower still, as Si₃N₄'s was at 100 K.", "at_300_k_w_per_m_k": 0.757, "along_x_y_and_z_at_300_k_w_per_m_k": [0.778, 0.73, 0.764], "by_temperature_w_per_m_k": {"100 K": 0.374, "150 K": 0.523, "200 K": 0.628, "250 K": 0.703, "300 K": 0.757, "400 K": 0.827, "500 K": 0.867, "600 K": 0.891}}, "dielectric_response": {"method": "Perturbation theory in r²SCAN+rVV10 by our DFT code, on a shifted 2×2×2 mesh, with the ions' part from the harmonic modes at Γ. One soft mode can dominate that part in a cell.", "known_error": "These weren't themselves checked against measurements. In 356 oxide cells both constants were a median 2% above those of a method in VASP, whose static constant erred by about 25% against measured oxides. That one was 1.6 to 1.8 times too high for five of nine films with much La or Zr, and only 0.4 to 0.6 of the four highest measured constants, those of Nb₂O₅, SrTa₂O₆, LaLuO₃ and a bismuth borate.", "electronic_dielectric_constant": 3.34, "static_dielectric_constant": 14.3, "mean_born_charges_e": {"Al": 2.83, "La": 4.02, "O": -2.08, "Si": 3.25, "Zr": 4.67}}, "run_times": ["r²SCAN+rVV10 relaxation, perturbation theory with a field and Allen–Feldman sums in our DFT code (102 atoms): 636 s on 16 vCPUs (AMD EPYC)."]}